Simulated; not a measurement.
{"material": "amorphous Si₈₀B₂₀ oxynitride with 29% N", "nominal_atomic_percent": {"B": 7.52, "N": 18.1, "O": 44.3, "Si": 30.08}, "how_its_cells_were_made": "The learned potential PET-MAD-S 1.6 cooled 6 melts of about 102 atoms (starting temperature 4300 to 4500 K) at 120 K/ps, with its pressure corrected to DFT's, to 45% of their starting temperature, and then to 300 K in a few ps. VASP, in r²SCAN+rVV10 without spin, then relaxed each glass's atoms and volume at 0 K. Springs kept the hot anions from pairing. So fast a quench leaves more disorder than a real glass has, and the composition may really crystallise or unmix.", "caution": "Some of these results are doubtful; see the notes after them.", "cells": 6, "density": {"method": "The volume that VASP's r²SCAN+rVV10 gave after the learned potential's quench.", "known_error": "It was 4% from the measured density (root mean square) in 45 oxide glasses and dense films.", "g_per_cm3": 2.38}, "thermal_conductivity": {"method": "Calculated by the harmonic theory of Allen and Feldman, in r²SCAN+rVV10 without spin, by our plane-wave PAW DFT code. That relaxed each cell's atoms again at its volume, to 0.003 eV/Å, and found its force constants by perturbation theory, at 500 eV and Γ. They were interpolated to 4×4×4 wavevectors, with the long-ranged forces of the Born charges. A mode's diffusivity sums its couplings to the others by the heat flux, and we gave that sum's delta function a Gaussian's standard deviation of 1.6 to 1.8 meV, which is four spacings of the lower half of the modes. The modes have Bose–Einstein statistics, and the structure is frozen at every temperature. Anharmonicity, the long free paths of sound waves, any electrons' heat and a film's interfaces are left out.", "known_error": "It usually reads low, and it failed its check on films. For about 55 bulk oxide glasses at room temperature, it gave a median 0.8 of the measured value, and 0.65 to 1.1 for eight in ten. About a quarter of those were measured as diffusivities, which we multiplied by our own heat capacities. For 19 oxide and nitride films the median was 0.8 too, but that range was 0.5 to 1.6, and it predicted the changes between one laboratory's films no better than assuming none. In–Zn and In–Ga–Zn oxides read 0.45 to 0.75, and no oxide of Hf or Zr could be checked. Other temperatures are nearly unchecked, and the cold values can be much lower still, as Si₃N₄'s was at 100 K.", "numerical_tests": "In tests on three to fourteen oxide cells each, other k-points, a higher cutoff or HSE06 moved the value at 300 K by under 2%. Twice the atoms moved Al₂O₃'s by 2%, and SiO₂'s by −1 ± 8%. VASP's force constants, with our own sum, agreed within 3% in two cells.", "at_300_k_w_per_m_k": 0.955, "its_standard_error_over_the_cells": 0.03, "by_cell_at_300_k_w_per_m_k": {"1": 0.947, "2": 0.958, "3": 0.99, "4": 0.913, "5": 1.06, "6": 0.856}, "thermal_diffusivity_at_300_k_mm2_per_s": 0.541, "by_temperature_w_per_m_k": {"100 K": 0.429, "150 K": 0.625, "200 K": 0.768, "250 K": 0.874, "300 K": 0.955, "400 K": 1.07, "500 K": 1.14, "600 K": 1.18}}, "minimum_thermal_conductivity": {"method": "Cahill and Pohl's formula, for comparison, with the speeds of sound from Voigt's averages of VASP's r²SCAN+rVV10 elastic constants. For those a learned potential proposed how the ions follow a strain.", "known_error": "For about 75 oxides and nitrides, the value at 300 K was a median 1.0 times the measured one, and 0.7 to 1.6 for eight in ten. Such cells' Young's moduli average about a fifth under the measured ones, so the speeds are probably a tenth low.", "longitudinal_and_transverse_speeds_km_per_s": [6.88, 4.01], "at_300_k_w_per_m_k": 1.2, "at_high_temperature_w_per_m_k": 1.5}, "thermodynamics": {"method": "Our harmonic sums over the same r²SCAN+rVV10 modes of our DFT code, at constant volume.", "known_error": "They weren't checked against measurements. They leave out anharmonicity, expansion, the glass transition and the configurational entropy.", "heat_capacity_j_per_g_k": {"100 K": 0.238, "150 K": 0.39, "200 K": 0.525, "250 K": 0.642, "300 K": 0.742, "400 K": 0.897, "500 K": 1.01, "600 K": 1.08}, "vibrational_entropy_at_300_k_j_per_k_and_mole_of_atoms": 12.4, "zero_point_energy_mev_per_atom": 112.0}, "vibrations": {"method": "Our sums over the same harmonic r²SCAN+rVV10 modes and Allen–Feldman diffusivities of our DFT code, with the cells pooled. A participation ratio is 1 where all atoms share a mode's energy equally.", "known_error": "They weren't checked against measurements. In four cells of various glasses, VASP's wavenumbers agreed within about 5 cm⁻¹ (root mean square). So small a cell describes the lowest band poorly, and overstates a localised mode's participation ratio.", "columns": ["per cent of the modes", "their mean diffusivity in mm²/s", "per cent of the conductivity at 300 K", "their mean participation ratio at Γ", "per cent of the infrared intensity at Γ, by the Born charges of every cell"], "by_wavenumber_per_cm": {"0 to 100": [4.2, 1.005, 13.7, 0.39, 0.0], "100 to 200": [10.0, 0.797, 25.2, 0.46, 0.2], "200 to 300": [11.1, 0.659, 21.4, 0.46, 0.7], "300 to 400": [12.2, 0.531, 17.0, 0.47, 2.6], "400 to 500": [11.1, 0.37, 9.4, 0.44, 6.8], "500 to 600": [6.4, 0.323, 3.9, 0.39, 4.2], "600 to 700": [6.6, 0.334, 3.4, 0.32, 3.3], "700 to 800": [7.3, 0.275, 2.5, 0.31, 5.0], "800 to 900": [6.8, 0.182, 1.2, 0.25, 11.8], "900 to 1000": [6.0, 0.144, 0.6, 0.16, 15.9], "1000 to 1100": [6.7, 0.207, 0.8, 0.18, 20.9], "1100 to 1200": [5.4, 0.255, 0.6, 0.17, 11.3], "1200 to 1300": [2.8, 0.171, 0.2, 0.09, 5.0], "1300 to 1400": [1.7, 0.134, 0.0, 0.07, 5.4], "1400 to 1500": [0.9, 0.114, 0.0, 0.04, 3.6], "1500 to 1600": [0.2, 0.07, 0.0, 0.02, 0.4], "1700 to 1800": [0.1, 0.028, 0.0, 0.02, 0.3], "1800 to 1900": [0.1, 0.044, 0.0, 0.02, 0.6], "1900 to 2000": [0.1, 0.022, 0.0, 0.02, 0.5], "2000 to 2100": [0.2, 0.139, 0.0, 0.03, 1.5]}}, "dielectric_response": {"method": "Perturbation theory in r²SCAN+rVV10 by our DFT code, on a shifted 2×2×2 mesh, with the ions' part from the harmonic modes at Γ. One soft mode can dominate that part in a cell, so these are medians over every cell.", "known_error": "These weren't themselves checked against measurements. In 356 oxide cells both constants were a median 2% above those of a method in VASP, whose static constant erred by about 25% against measured oxides. That one was 1.6 to 1.8 times too high for five of nine films with much La or Zr, and only 0.4 to 0.6 of the four highest measured constants, those of Nb₂O₅, SrTa₂O₆, LaLuO₃ and a bismuth borate.", "electronic_dielectric_constant": 2.6, "static_dielectric_constant": 4.79, "mean_born_charges_e": {"B": 2.06, "N": -2.02, "O": -1.71, "Si": 3.23}}, "notes_on_the_results": {"caution": ["In these cells, as last relaxed in r²SCAN+rVV10 by our DFT code, boron has only two neighbours within 2 Å at 7 of 46 sites. The learned potential's fast quench often leaves such atoms, which a real glass needn't have. In r²SCAN+rVV10, cells with them typically have a harmonic mode at 1,800 to 2,100 cm⁻¹, which cells without them lack."]}, "run_times": ["r²SCAN+rVV10 relaxation, perturbation theory with a field and Allen–Feldman sums in our DFT code, 6 runs (101 to 104 atoms): 390 to 441 s each on 16 vCPUs (AMD EPYC)."]}